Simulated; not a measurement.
{"formula": "C15H14O2S", "space_group": "P-1", "property": "orbital make-up of the electronic states", "method": {"name": "r²SCAN+rVV10, with Löwdin's projections of the states", "program": "our DFT code", "known_error": "In our tests on 61 crystals, our DFT code and VASP agreed within 0.05 eV on a centre and 1 point on a share nine times in ten, but another choice of orbitals often changes a share by 10 to 60% of itself, and typically moves a centre by 0.1 eV, or by 0.3 for an early metal's d and 0.7 for a metal's p."}, "notes": ["Our DFT code projects the states on free atoms' orbitals, made orthogonal by Löwdin's method, and our own script averages over energy, so counts and shares are approximate.", "A shell's centre is the mean energy of the middle 80% of its filled states, over all its element's atoms, and its marks are the means around their 10% and 90% points. Its count includes its share of the bonds, so a formally empty shell has one too.", "What a shell has below the lowest energy that is counted, as in the 2s bands of N, O and F, is left out, so its count can be short.", "Energies are from the valence-band top, and states are counted down to −12 eV. A shell may have gaps between its marks, so its centre is a mean and needn't be a level. Weight in a distant band can pull a mark far out, and the centre too.", "The shares of the highest filled and the lowest empty state are means over any states that are degenerate with them. Those within 0.3 eV can differ, since a flatter band nearby can outweigh that state.", "The rest of the states lies in shells that aren't named, such as most elements' outer s, or in no orbital, as between the atoms.", "The remaining notes are on the crystal's structure and ground state.", "In a crystal of molecules, the gap in r²SCAN+rVV10 was typically 35 to 45% narrower than by G₀W₀ in our tests."], "values": {"filled_shells": {"C 2p": {"electrons_per_atom": 2.8, "centre_eV": -5.04, "lower_mark_eV": -9.2, "upper_mark_eV": -1.1}, "H 1s": {"electrons_per_atom": 0.6, "centre_eV": -5.8, "lower_mark_eV": -9.6, "upper_mark_eV": -3.5}, "O 2p": {"electrons_per_atom": 4.6, "centre_eV": -4.22, "lower_mark_eV": -8.8, "upper_mark_eV": -0.9}, "S 3p": {"electrons_per_atom": 3.8, "centre_eV": -3.71, "lower_mark_eV": -8.1, "upper_mark_eV": -1.4}}, "shares_within_0.3_eV_of_the_valence_band_top_percent": {"C 2p": 79, "O 2p": 17, "S 3p": 2, "H 1s": 1, "the rest": 1}, "shares_within_0.3_eV_of_the_conduction_band_bottom_percent": {"C 2p": 76, "O 2p": 15, "S 3p": 4, "H 1s": 1, "the rest": 4}, "shares_of_the_highest_filled_state_percent": {"C 2p": 78, "O 2p": 18, "S 3p": 3, "the rest": 1}, "shares_of_the_lowest_empty_state_percent": {"C 2p": 73, "O 2p": 17, "S 3p": 5, "H 1s": 1, "the rest": 4}}, "structure": {"cell": {"a": 7.264, "b": 7.734, "c": 12.103, "alpha": 97.98, "beta": 92.53, "gamma": 116.44}, "sites": [["C", "2i", 0.155, 0.048, 0.3537], ["C", "2i", 0.1562, 0.2115, 0.3167], ["C", "2i", 0.1765, 0.9093, 0.2778], ["C", "2i", 0.1818, 0.2365, 0.2063], ["C", "2i", 0.2034, 0.929, 0.165], ["C", "2i", 0.2091, 0.0989, 0.1301], ["C", "2i", 0.2211, 0.7745, 0.0929], ["C", "2i", 0.2579, 0.7581, 0.9843], ["C", "2i", 0.2704, 0.5829, 0.931], ["C", "2i", 0.267, 0.6835, 0.7381], ["C", "2i", 0.2756, 0.7308, 0.5323], ["C", "2i", 0.2843, 0.5575, 0.8098], ["C", "2i", 0.2839, 0.632, 0.6282], ["C", "2i", 0.3166, 0.4078, 0.7512], ["C", "2i", 0.3497, 0.2498, 0.7915], ["H", "2i", 0.135, 0.0294, 0.4402], ["H", "2i", 0.1365, 0.3208, 0.3745], ["H", "2i", 0.1705, 0.7783, 0.304], ["H", "2i", 0.1484, 0.6344, 0.4666], ["H", "2i", 0.183, 0.3632, 0.1769], ["H", "2i", 0.2, 0.6502, 0.1328], ["H", "2i", 0.2064, 0.1389, 0.8147], ["H", "2i", 0.2443, 0.2465, 0.0095], ["H", "2i", 0.2415, 0.8091, 0.7665], ["H", "2i", 0.252, 0.8583, 0.5626], ["H", "2i", 0.2799, 0.8728, 0.9372], ["H", "2i", 0.4046, 0.177, 0.7268], ["H", "2i", 0.4194, 0.7813, 0.4934], ["H", "2i", 0.4632, 0.3107, 0.8662], ["O", "2i", 0.2406, 0.1224, 0.0243], ["O", "2i", 0.269, 0.4594, 0.9873], ["S", "2i", 0.323, 0.4251, 0.6119]], "relaxed_in": "r²SCAN+rVV10", "starting_structure": "a measured one from the Crystallography Open Database"}, "ground_state": {"method": "r²SCAN+rVV10", "program": "our DFT code", "energy_above_hull_meV_per_atom": 173, "magnetic_order": "none"}, "notes_on_the_results": {"notes": ["The remaining notes are on the crystal's structure and ground state.", "Its volume ends 8% smaller than in the measured structure from which it began. The calculation leaves out thermal and zero-point expansion."]}, "run_times": {"this_property": ["Our DFT code, r²SCAN+rVV10 single point with density of states (64 atoms, 48 k-points, 360-point k-mesh for the density of states): 2.2 min on 16 vCPUs (AMD EPYC)."]}}